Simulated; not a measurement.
{"fragment": "CF2C(O)CHC(CF3)O", "formula": "C5HO2F5", "face": "Ru(0001)", "about": "Part of a network of reactions for the thermal atomic layer deposition of Ru on itself. The slab was cut from the crystal at rev-vdW-DF2's lattice (a = 2.711, c = 4.276 Å), and is 6.4 Å thick, with its lowest 50% of atoms held. In rev-vdW-DF2's tests of this slab with Cl, CO and an adatom, a finer k-mesh than the energies' moved an energy of adsorption by up to 0.01 eV (0.5%), a wider cell (where the site was the same) by 0.01 eV (0.6%), and more held layers by 0.07 eV (3.3%), where the percentages are of those energies' mean size.", "method": "Plane-wave PAW DFT. rev-vdW-DF2 made the structures and vibrations, from starts that learned potentials proposed, and r²SCAN+rVV10, optB88-vdW and RPBE are single points on those structures. optB88-vdW is close kin to rev-vdW-DF2, so their agreement shows little, and RPBE has no dispersion, so it binds large fragments too weakly. A star marks what is adsorbed. Each fragment is alone in its cell on a clean face, where a film that grows is crowded and rough. Energies are electronic, with no zero-point energy unless they say so. The slab is Ru100, with its lowest 50 atoms held, in a cell of 1.59 nm² by 25 Å, with a dipole correction. Its k-mesh is 2×2 shifted for structures and 3×3 shifted for energies, which are extrapolated from a Gaussian smearing of 0.2 eV. Each energy had a search for lower electronic states. rev-vdW-DF2's also tested for a magnet, and the other methods have spin only where it found one. Free molecules and solids were relaxed in rev-vdW-DF2 too, in cells and meshes of their own, and each method has one cutoff for them and the slab. Atoms count as bonded within 1.22 times the sum of their covalent radii plus 0.1 Å, and hollows of different stacking aren't told apart. Wavenumbers are with the slab held still, so by the reduced mass the stretch of a bond to one of its atoms is too low, by up to about half where that atom is much the lighter.", "search": "The learned potential PET-MAD relaxed 112 starts, which were made by docking it at random sites. It then tried 96 changes to the lowest. Another learned potential relaxed 144 more starts. DFT relaxed 4 of the proposed structures.", "known_errors": ["Against 9 binding energies of H, O and small molecules on Ru, Rh and Ir, derived from measurements, the mean absolute error was 0.33 eV (29% of the mean size) in rev-vdW-DF2, 0.49 (43%) in r²SCAN+rVV10, 0.33 (29%) in optB88-vdW and 0.29 (25%) in RPBE. In rev-vdW-DF2, all of them were too strong. RPBE's error is mostly that of NH₃ and two alkanes, which it binds too weakly or not at all. In rev-vdW-DF2, 7 differences between them of over 0.2 eV (0.61 on average) were 25% off, and 100% had the right sign. So rev-vdW-DF2 missed our pass mark (0.2 eV and 25%, with differences under 50% off and 85% right in sign). Trends between faces are barely tested. No measured case had a halogen, a precursor or a large ligand, or was on Mo or a compound.", "A random 75 early fragments were searched again, about three times as hard and from another seed. In rev-vdW-DF2 that found a state over 0.1 eV lower (3% of a mean formation energy) in 6 of them, by at most 0.8 eV. The larger ones among them had had about 50 to 65 starts on PET-MAD, where later ones have 112."], "first_starts_that_became_something_else_on_PET-MAD": {"CF3C(O)CHC(CF)O* + F*": 1}, "formation_energy_eV": {"reaction": "2 H2O(g) + 5 CH4(g) + 5 HF(g) → CF2C(O)CHC(CF3)O* + 14 H2(g)", "rev-vdW-DF2": 7.57, "r²SCAN+rVV10": 7.9, "optB88-vdW": 7.32, "RPBE": 10.92, "range": "3.60 eV, 43% of their mean size (0.58 eV without RPBE)", "signs": "agree"}, "in_rev-vdW-DF2": {"bonded": "O to 1 Ru (×2); C to 1 Ru (×3)", "bonds_to_the_slab_Å": {"O1–Ru(s)": [2.04], "C2–Ru(s)": [2.54], "C3–Ru(s)": [2.22], "O6–Ru(s)": [2.07], "C11–Ru(s)": [2.09]}, "own_bonds_Å": {"O1–C2": 1.3, "C2–C3": 1.45, "C3–C5": 1.43, "C5–O6": 1.3, "C5–C7": 1.54, "C7–F8": 1.35, "C7–F9": 1.35, "C7–F10": 1.36, "C2–C11": 1.5, "C11–F12": 1.38, "C11–F13": 1.38}, "bader_charge_e": -1.18, "bader_charges_e": {"O1": -1.03, "C2": 0.68, "C3": -0.12, "C5": 0.71, "O6": -1.05, "C7": 1.74, "F8": -0.61, "F9": -0.64, "F10": -0.64, "C11": 0.95, "F12": -0.63, "F13": -0.64}, "work_function_eV": {"clean": 5.29, "with_it": 5.46}, "d_band_centre_of_the_bonded_atoms_when_clean_eV": -1.46, "largest_move_of_a_slab_atom_Å": 0.09, "wavenumbers_cm-1": "28 44 53 62 68 132 141 187 201 223 236 289 305 343 358 396 429 472 479 528 536 567 631 655 702 773 826 875 973 1007 1056 1073 1100 1151 1206 1323 1361 1417 3092", "poses_and_their_eV_above_it_on_the_structures_mesh": [["O to 1 Ru (×2); C to 1 Ru (×3)", 0.0], ["O to 1 Ru (×2); C to 1 Ru (×3)", 0.07], ["O to 1 Ru (×2); C to 1 Ru (×4)", 0.18]], "structure_Å": "O1 0.00 0.00 2.03; C2 1.11 -0.68 2.09; C3 1.15 -2.12 2.26; H4 2.06 -2.52 2.73; C5 -0.02 -2.92 2.34; O6 -1.24 -2.58 2.08; C7 0.10 -4.19 3.23; F8 -0.25 -3.86 4.49; F9 1.35 -4.70 3.27; F10 -0.74 -5.17 2.82; C11 2.41 0.07 2.11; F12 2.26 1.33 2.65; F13 3.39 -0.55 2.86; Ru(s) -0.18 -0.05 0.00; Ru(s) 1.22 -2.48 0.08; Ru(s) -1.52 -2.45 0.03; Ru(s) 2.60 -0.06 0.04"}, "run_times": ["a search for a fragment's poses with the learned potential PET-MAD (113 atoms): 1,109 s on 16 vCPUs (AMD EPYC).", "relaxations with a learned potential, and not DFT (113 atoms): 35 s on one shared H100.", "rev-vdW-DF2 relaxation of a slab, 5 runs (100 to 113 atoms): 82 to 1,325 s each on 16 vCPUs (AMD EPYC, Intel Xeon).", "rev-vdW-DF2 single point on a slab, with a search for lower electronic states, 2 runs (100 atoms): 47 to 779 s each on 16 vCPUs (AMD EPYC).", "r²SCAN+rVV10 single point on a slab, with a search for lower electronic states, 2 runs (100 to 113 atoms): 266 to 451 s each on 16 vCPUs (AMD EPYC).", "optB88-vdW single point on a slab, with a search for lower electronic states, 2 runs (100 to 113 atoms): 78 to 138 s each on 16 vCPUs (AMD EPYC).", "RPBE single point on a slab, with a search for lower electronic states, 2 runs (100 to 113 atoms): 54 to 96 s each on 16 vCPUs (AMD EPYC).", "a run of the DFT code that needed more memory (113 atoms): 1,648 s on 16 vCPUs (Intel Xeon).", "rev-vdW-DF2 single point on a slab, with a search for lower electronic states (113 atoms): 2,445 s on 32 vCPUs (Intel Xeon).", "rev-vdW-DF2 force constants of an adsorbate by finite differences in the DFT code, 3 runs (113 atoms): 894 to 1,800 s each on 16 vCPUs (AMD EPYC, Intel Xeon)."]}